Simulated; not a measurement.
{"formula": "ErBiW2O9", "space_group": "Pnma", "property": "relaxed structure and ground state", "method": {"name": "r²SCAN0", "program": "our DFT code", "in_general": "The crystal is relaxed with density functional theory in our DFT code, a plane-wave PAW code, using r²SCAN0, a hybrid of r²SCAN with a quarter of exact exchange, with spin. DFT starts from a learned potential's guess (PET-MAD or PET-OMat) where that lies near the starting structure, and from the starting structure too where the guess goes far. A few collinear magnetic orders are tried wherever a moment survives, and the relaxation keeps the starting symmetry unless such an order lowers it. All this is at 0 K, for perfectly ordered crystals, without zero-point energy, spin–orbit coupling, a Hubbard U or long-range dispersion forces. Here r²SCAN relaxes each crystal first and searches its magnetic orders. r²SCAN0 then relaxes it again on a coarser k-mesh, and its energy is corrected to the usual mesh by the change that r²SCAN shows between the two. In HSE06, where we tested it, that leaves an error of about 2 meV per atom in an insulator, and up to 20 in a metal. Where both functionals give a crystal no moments and a gap of over 0.15 eV, and r²SCAN shows that the coarser mesh displaces its structure, that is corrected in the same way.", "caveats": ["Holding 4f in the core can leave false steps in formation energy against La and Lu, which keep it in the valence. We haven't measured them in r²SCAN0. A frozen 4f shell overstates the lanthanides' contraction. In our r²SCAN tests against measured cells, insulators' volumes were typically 2% too large with Pr or Nd and 1 to 2% too small with Dy to Tm, against 0.5% too large with Y, La or Lu.", "Spin–orbit coupling, which is left out, may narrow this gap. In our tests on 266 insulators with bismuth, pooled over methods from PBE and r²SCAN to hybrids and G₀W₀, it took 0.45 eV off the gap in the median, and up to 1.7.", "Our PAW files hold the 4f electrons of Er in the core, as those of a trivalent ion, so its 4f moments and levels are left out unless a method treats that shell by name."]}, "notes": ["Er is calculated as trivalent, with its 4f electrons held in the core, so their moment and levels are left out. Its PAW file is pslibrary's, regenerated by Quantum ESPRESSO 7.5's atomic code with an added f projector that was set by agreement with VASP.", "Holding 4f in the core can leave false steps in formation energy against La and Lu, which keep it in the valence. We haven't measured them in r²SCAN0. A frozen 4f shell overstates the lanthanides' contraction. In our r²SCAN tests against measured cells, insulators' volumes were typically 2% too large with Pr or Nd and 1 to 2% too small with Dy to Tm, against 0.5% too large with Y, La or Lu."], "values": {"volume_Å3_per_atom": 13.35, "density_g_per_cm3": 8.49, "band_gap_eV": 5.26, "least_direct_gap_eV": 5.43, "magnetic_order_without_4f_moments": "none"}, "structure": {"cell": {"a": 31.668, "b": 5.593, "c": 3.92}, "sites": [["Er", "4c", 0.1677, 0.25, 0.2349], ["Bi", "4c", 0.0278, 0.25, 0.7971], ["W", "4c", 0.2937, 0.25, 0.293], ["W", "4c", 0.4202, 0.25, 0.7892], ["O", "4c", 0.2388, 0.25, 0.2265], ["O", "4c", 0.2977, 0.25, 0.7439], ["O", "4c", 0.4266, 0.25, 0.2412], ["O", "8d", 0.0289, 0.5226, 0.2341], ["O", "8d", 0.1137, 0.5021, 0.2337], ["O", "8d", 0.1788, 0.0275, 0.7298]], "relaxed_in": "r²SCAN0", "starting_structure": "a calculated one from the Materials Project", "before_relaxation": {"space_group": "Pnma", "cell": {"a": 32.713, "b": 5.749, "c": 3.916}, "sites": [["Er", "4c", 0.1672, 0.25, 0.2399], ["Bi", "4c", 0.0267, 0.25, 0.7732], ["W", "4c", 0.2934, 0.25, 0.2684], ["W", "4c", 0.42, 0.25, 0.7629], ["O", "4c", 0.2382, 0.25, 0.2359], ["O", "4c", 0.2977, 0.25, 0.7479], ["O", "4c", 0.4267, 0.25, 0.2486], ["O", "8d", 0.0294, 0.5198, 0.2442], ["O", "8d", 0.1143, 0.5002, 0.2429], ["O", "8d", 0.1787, 0.0309, 0.7379]]}}, "notes_on_the_results": {"notes": ["Relaxed ErBiW₂O₉: space group Pnma, 52 atoms in the primitive cell, 13.35 Å³ per atom, 8.49 g/cm³", "Neighbours: Er has 7 O at 2.22 to 2.37 Å [2 more O at 3.00 Å]. Bi has 6 O (2 at 2.20, 2 at 2.29 and 2 at 2.68 Å) [2 more O at 3.16 Å]. W1 has 5 O (4 at 1.76 to 1.80 and 1 at 2.16 Å) [WO₅ trigonal bipyramid]. W2 has 6 O (3 at 1.77 to 1.78 and 3 at 2.07 to 2.16 Å) [WO₆ octahedron, uneven bonds, angles 76 to 103°]. O1 and O5 have 1 W at 1.76 to 1.77 Å and 1 Er at 2.22 to 2.25 Å. O2 and O3 have 2 W (1 at 1.77 to 1.78 and 1 at 2.16 Å) (168 to 173° apart). O4 has 1 W at 2.07 Å and 3 Bi (1 at 2.20, 1 at 2.29 and 1 at 2.68 Å). O6 has 1 W at 1.80 Å and 2 Er at 2.33 and 2.37 Å. The shortest Bi–W distance is 3.42 Å, Er–W 3.51 Å, Bi–Bi 3.67 Å, Er–Er 3.92 Å and W–W 3.92 Å.", "Formation energy: −2.465 eV per atom, from hcp Er (space group P6_3/mmc), rhombohedral Bi (space group R-3m), bcc W (space group Im-3m) and O₂ molecules.", "Magnetism: no moments. Er's 4f moment is left out, since its 4f electrons are held in the core.", "r²SCAN had relaxed the crystal to 13.57 Å³ per atom.", "Band gap (r²SCAN0): 5.26 eV, indirect, from a point near k = (0, 0.33, 0) to Γ. The least direct gap is 5.43 eV, at a point near k = (0, 0.23, 0). Spin–orbit coupling, which is left out, may narrow this gap. In our tests on 266 insulators with bismuth, pooled over methods from PBE and r²SCAN to hybrids and G₀W₀, it took 0.45 eV off the gap in the median, and up to 1.7. On this structure r²SCAN's gap is 3.37 eV, from a point near k = (0, 0.4, 0.5) to Γ, and its least direct gap is 3.59 eV. Here k is in the reciprocal axes of the conventional cell."]}, "run_times": {"this_calculation": ["The learned potential PET-OMat, first guess at the structure, which DFT may not use (52 atoms): 13 s on 4 vCPUs (AMD EPYC).", "Our DFT code, r²SCAN single point, 3 runs (52 atoms): from 27 s (20 k-points, spin-polarised) to 69 s (60 k-points) on 16 vCPUs, summing to 2.7 min.", "Our DFT code, r²SCAN single point (52 atoms, 12 k-points): 64 s on 4 vCPUs (Intel Xeon).", "Our DFT code, r²SCAN relaxation (52 atoms, 20 k-points, 10 steps): 31 s on 16 vCPUs (AMD EPYC).", "Our DFT code, r²SCAN0 relaxation (52 atoms, 12 k-points, 9 steps): 12 min on 32 vCPUs (AMD EPYC).", "Our DFT code, r²SCAN single point with band energies, 2 runs (52 atoms, 20 k-points): 38 s (bands at 23 k-points) and 69 s (bands at 51 k-points) on 16 vCPUs (AMD EPYC).", "Our DFT code, r²SCAN0 single point with band energies (52 atoms, 18 k-points, bands at 6 k-points): 14 min on 32 vCPUs (Intel Xeon).", "Together these used 16 vCPU-hours."]}}